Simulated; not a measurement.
{"formula": "Y3Sc2Mg3", "space_group": "Immm", "property": "plasma frequency and Fermi velocity", "method": {"name": "r²SCAN", "program": "The DFT code and BoltzTraP2 26.3.1", "known_error": "In our tests on 28 metals, its plasma frequencies missed the measured ones by 13% in the median and were mostly too high, most of all in the magnets Fe and FeSn, at 1.7 and 2.6 times the measured."}, "notes": ["BoltzTraP2 interpolated the bands from 3306 irreducible k-points. The sums over the Fermi surface are at 300 K, without spin–orbit coupling, averaged over magnetic domains. The plasma frequency is Drude's, unscreened. All electrons are taken to have one mean free path λ, which isn't calculated. Correlations that make electrons heavier are left out.", "These are the figures of the magnetic order that is given, and can change much with that order."], "caution": "The crystal's structure or ground state is in some doubt; see the notes after the results.", "values": {"plasma_frequency_eV": 2.01, "rms_fermi_velocity_1e5_m_per_s": 1.93, "resistivity_times_mean_free_path_1e-16_ohm_m2": 26.1, "lowest_plasma_frequency_eV": 1.65, "highest_plasma_frequency_eV": 2.28, "resistivity_times_mean_free_path_along_best_axis_1e-16_ohm_m2": 21.6, "resistivity_times_mean_free_path_along_worst_axis_1e-16_ohm_m2": 36.2, "spin_polarisation_of_current_percent": -6}, "structure": {"cell": {"a": 3.698, "b": 5.369, "c": 21.814}, "sites": [["Y", "2a", 0, 0, 0], ["Y", "4j", 0.5, 0, 0.3715], ["Sc", "4i", 0, 0, 0.2371], ["Mg", "2c", 0.5, 0.5, 0], ["Mg", "4j", 0.5, 0, 0.1233]], "relaxed_in": "r²SCAN", "starting_structure": "a calculated one from the Alexandria database"}, "ground_state": {"method": "r²SCAN", "program": "dft", "energy_above_hull_meV_per_atom": 36, "magnetic_order": "ferrimagnetic", "kind_of_order_is_decided_in_this_method": false}, "notes_on_the_results": {"notes": ["The plasma frequency is 2.28 eV along b, 2.06 along a and 1.65 along c, with a root mean square of 2.01.", "The resistivity times λ is 21.6 × 10⁻¹⁶ Ω m² along b, 24.2 along a and 36.2 along c, with a harmonic mean of 26.1.", "The mean plasma frequency is 1.38 eV for the majority spin and 1.46 eV for the minority spin, which add in squares. In these sums the two spins have 0.51 and 0.63 states per eV and atom, with root-mean-square velocities of 1.98 and 1.88 × 10⁵ m/s. With one relaxation time, the current's spin polarisation is 6%, in favour of the minority spin.", "The remaining notes are on the crystal's structure and ground state.", "The magnetic order is undecided, since the lowest states are too close to rank with confidence. DFT often gives a metal weak moments that the real one lacks, so this one's may not be real."]}, "run_times": {"this_property": ["r²SCAN single point with band energies, 14 runs (16 atoms, 240 k-points, spin-polarised): from 80 s (bands at 74 k-points) to 3.2 min (bands at 661 k-points) on 16 vCPUs (AMD EPYC), summing to 35 min.", "BoltzTraP2, band interpolation and Boltzmann transport, 4 runs (16 atoms): from 5 s (26 bands, 453 irreducible k-points) to 9 s (26 bands, 1,054 irreducible k-points) on 4 vCPUs (AMD EPYC), summing to 26 s.", "BoltzTraP2, band interpolation and Boltzmann transport (16 atoms, 26 bands, 3,306 irreducible k-points): 39 s on 32 vCPUs (AMD EPYC).", "Together these used 9.7 vCPU-hours."]}}